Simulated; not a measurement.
{"formula": "CoIrTe4", "space_group": "P2/m", "property": "orbital make-up of the electronic states", "method": {"name": "r²SCAN+rVV10, with Löwdin's projections of the states", "program": "our DFT code", "known_error": "In our tests on 61 crystals, our DFT code and VASP agreed within 0.05 eV on a centre and 1 point on a share nine times in ten, but another choice of orbitals often changes a share by 10 to 60% of itself, and typically moves a centre by 0.1 eV, or by 0.3 for an early metal's d and 0.7 for a metal's p."}, "notes": ["Our DFT code projects the states on free atoms' orbitals, made orthogonal by Löwdin's method, and our own script averages over energy, so counts and shares are approximate.", "A shell's centre is the mean energy of the middle 80% of its filled states, over all its element's atoms, and its marks are the means around their 10% and 90% points. Its count includes its share of the bonds, so a formally empty shell has one too.", "Energies are from the Fermi level, and states are counted down to −12 eV, or −17 for Te 5s and Te 5p. A shell may have gaps between its marks, so its centre is a mean and needn't be a level. Weight in a distant band can pull a mark far out, and the centre too.", "Densities of states are of both spins, and are converged to about 5%, except beside narrow peaks and in dips. Those at the Fermi level are averaged over about 0.1 eV, so beside a steep edge they take in its tail.", "The rest of the states lies in shells that aren't named, such as most elements' outer s, or in no orbital, as between the atoms. Most metals' empty p shells aren't projected on, so their neighbours' counts and shares take in part of that weight.", "These states are calculated without spin–orbit coupling, which would split Ir 5d and Te 5p."], "structure": {"cell": {"a": 5.494, "b": 3.856, "c": 6.653, "beta": 90.17}, "sites": [["Co", "1a", 0, 0, 0], ["Ir", "1f", 0, 0.5, 0.5], ["Te", "2m", 0.2513, 0, 0.6763], ["Te", "2n", 0.2389, 0.5, 0.1563]], "relaxed_in": "r²SCAN+rVV10", "starting_structure": "a calculated one from the Alexandria database"}, "values": {"filled_shells": {"Co 3d": {"electrons_per_atom": 8.0, "centre_eV": -1.54, "lower_mark_eV": -3.4, "upper_mark_eV": -0.6}, "Ir 5d": {"electrons_per_atom": 8.1, "centre_eV": -2.84, "lower_mark_eV": -5.3, "upper_mark_eV": -0.9}, "Te 5s": {"electrons_per_atom": 1.9, "centre_eV": -11.58, "lower_mark_eV": -12.9, "upper_mark_eV": -7.3}, "Te 5p": {"electrons_per_atom": 4.1, "centre_eV": -3.41, "lower_mark_eV": -5.9, "upper_mark_eV": -0.7}}, "states_at_the_fermi_level_per_eV_per_atom": 0.51, "mean_states_per_eV_per_atom_in_ranges_from_the_fermi_level": {"−1.5 to 0 eV": 1.15, "−0.3 to 0 eV": 0.57, "0 to 0.3 eV": 0.47, "0 to 1.5 eV": 0.36}, "shares_at_the_fermi_level_percent": {"Te 5p": 63, "Co 3d": 18, "Ir 5d": 13, "Te 5s": 2, "the rest": 4}, "states_at_the_fermi_level_per_eV_per_atom_of_its_element": {"Co 3d": 0.54, "Ir 5d": 0.41, "Te 5s": 0.012, "Te 5p": 0.49}}, "ground_state": {"method": "r²SCAN+rVV10", "program": "our DFT code", "energy_above_hull_meV_per_atom": 41, "magnetic_order": "none"}, "notes_on_the_results": {"notes": ["Within 1.5 eV of the Fermi level the density of states, per eV and atom and averaged over about 0.1 eV, is highest (1.76) at −1.10 eV. It stays above half of that from −1.88 to −0.48 eV, which reaches beyond those 1.5 eV. Within 1.5 eV of the Fermi level it is lowest (0.17) at +0.90 eV."]}, "run_times": {"this_property": ["Our DFT code, r²SCAN+rVV10 single point with density of states (6 atoms, 378 k-points, 2,040-point k-mesh for the density of states): 27 s on 16 vCPUs (AMD EPYC)."]}}